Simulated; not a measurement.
{"formula": "K2Ni3S4", "space_group": "Fddd", "property": "orbital make-up of the electronic states", "method": {"name": "r²SCAN, with Löwdin's projections of the states", "program": "our DFT code", "known_error": "In our tests on 61 crystals, our DFT code and VASP agreed within 0.05 eV on a centre and 1 point on a share nine times in ten, but another choice of orbitals often changes a share by 10 to 60% of itself, and typically moves a centre by 0.1 eV, or by 0.3 for an early metal's d and 0.7 for a metal's p."}, "notes": ["Our DFT code projects the states on free atoms' orbitals, made orthogonal by Löwdin's method, and our own script averages over energy, so counts and shares are approximate.", "A shell's centre is the mean energy of the middle 80% of its filled states, over all its element's atoms, and its marks are the means around their 10% and 90% points. Its count includes its share of the bonds, so a formally empty shell has one too.", "Energies are from the valence-band top, and states are counted down to −12 eV, or −17 for K 3p and S 3p. A shell may have gaps between its marks, so its centre is a mean and needn't be a level. Weight in a distant band can pull a mark far out, and the centre too.", "The shares of the highest filled and the lowest empty state are means over any states that are degenerate with them. Those within 0.3 eV can differ, since a flatter band nearby can outweigh that state.", "The rest of the states lies in shells that aren't named, such as most elements' outer s, or in no orbital, as between the atoms. Most metals' empty p shells aren't projected on, so their neighbours' counts and shares take in part of that weight."], "values": {"filled_shells": {"K 3p": {"electrons_per_atom": 6.0, "centre_eV": -14.43, "lower_mark_eV": -14.7, "upper_mark_eV": -14.2}, "Ni 3d": {"electrons_per_atom": 8.7, "centre_eV": -1.62, "lower_mark_eV": -4.2, "upper_mark_eV": -0.3}, "S 3p": {"electrons_per_atom": 4.8, "centre_eV": -3.76, "lower_mark_eV": -5.7, "upper_mark_eV": -1.1}}, "shares_within_0.3_eV_of_the_valence_band_top_percent": {"Ni 3d": 69, "S 3p": 28, "the rest": 3}, "shares_within_0.3_eV_of_the_conduction_band_bottom_percent": {"Ni 3d": 47, "S 3p": 40, "the rest": 13}, "shares_of_the_highest_filled_state_percent": {"S 3p": 52, "Ni 3d": 47, "the rest": 1}, "shares_of_the_lowest_empty_state_percent": {"Ni 3d": 48, "S 3p": 35, "the rest": 17}}, "structure": {"origin_choice": 2, "cell": {"a": 5.717, "b": 10.016, "c": 26.219}, "sites": [["K", "16g", 0.125, 0.125, 0.5458], ["Ni", "8a", 0.125, 0.125, 0.125], ["Ni", "16g", 0.125, 0.125, 0.3744], ["S", "32h", 0.121, 0.2912, 0.0699]], "relaxed_in": "r²SCAN", "starting_structure": "a measured one from the Crystallography Open Database"}, "ground_state": {"method": "r²SCAN", "program": "our DFT code", "energy_above_hull_meV_per_atom": 0, "magnetic_order": "none"}, "notes_on_the_results": {"notes": ["The highest energy at which K 3p holds most of the states is −14.09 eV, with no empty range between that and the next filled states.", "The remaining notes are on the crystal's structure and ground state.", "At its size, the gap in r²SCAN is typically 20 to 40% too narrow, by our tests, and can be under half the real one."]}, "run_times": {"this_property": ["Our DFT code, r²SCAN single point with density of states (18 atoms, 6×6×6 k-mesh, 12×12×12 k-mesh for the density of states): 2.3 min on 16 vCPUs (Intel Xeon)."]}}